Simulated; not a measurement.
{"formula": "Hf4AlSnC2", "space_group": "P-6m2", "property": "orbital make-up of the electronic states", "method": {"name": "r²SCAN, with Löwdin's projections of the states", "program": "our DFT code", "known_error": "In our tests on 61 crystals, our DFT code and VASP agreed within 0.05 eV on a centre and 1 point on a share nine times in ten, but another choice of orbitals often changes a share by 10 to 60% of itself, and typically moves a centre by 0.1 eV, or by 0.3 for an early metal's d and 0.7 for a metal's p."}, "notes": ["Our DFT code projects the states on free atoms' orbitals, made orthogonal by Löwdin's method, and our own script averages over energy, so counts and shares are approximate.", "A shell's centre is the mean energy of the middle 80% of its filled states, over all its element's atoms, and its marks are the means around their 10% and 90% points. Its count includes its share of the bonds, so a formally empty shell has one too.", "Energies are from the Fermi level, and states are counted down to −17 eV. A shell may have gaps between its marks, so its centre is a mean and needn't be a level. Weight in a distant band can pull a mark far out, and the centre too.", "Densities of states are of both spins, and are converged to about 5%, except beside narrow peaks and in dips. Those at the Fermi level are averaged over about 0.1 eV, so beside a steep edge they take in its tail.", "The rest of the states lies in shells that aren't named, such as most elements' outer s, or in no orbital, as between the atoms. Most metals' empty p shells aren't projected on, so their neighbours' counts and shares take in part of that weight.", "These states are calculated without spin–orbit coupling, which would split Hf 5d and Sn 5p."], "values": {"filled_shells": {"Hf 5d": {"electrons_per_atom": 3.0, "centre_eV": -2.99, "lower_mark_eV": null, "upper_mark_eV": -0.7}, "Al 3p": {"electrons_per_atom": 2.2, "centre_eV": -2.31, "lower_mark_eV": -6.0, "upper_mark_eV": -0.9}, "Sn 5s": {"electrons_per_atom": 1.4, "centre_eV": -7.88, "lower_mark_eV": -10.4, "upper_mark_eV": -3.6}, "Sn 5p": {"electrons_per_atom": 2.8, "centre_eV": -3.44, "lower_mark_eV": null, "upper_mark_eV": -1.5}, "C 2p": {"electrons_per_atom": 3.3, "centre_eV": -3.74, "lower_mark_eV": -5.4, "upper_mark_eV": -2.6}}, "states_at_the_fermi_level_per_eV_per_atom": 0.31, "mean_states_per_eV_per_atom_in_ranges_from_the_fermi_level": {"−1.5 to 0 eV": 0.38, "−0.3 to 0 eV": 0.27, "0 to 0.3 eV": 0.31, "0 to 1.5 eV": 0.37}, "shares_at_the_fermi_level_percent": {"Hf 5d": 74, "Sn 5p": 8, "Al 3p": 7, "C 2p": 3, "Sn 5s": 1, "the rest": 6}, "states_at_the_fermi_level_per_eV_per_atom_of_its_element": {"Hf 5d": 0.45, "Al 3p": 0.16, "Sn 5s": 0.023, "Sn 5p": 0.21, "C 2p": 0.043}}, "structure": {"cell": {"a": 3.299, "c": 14.359}, "sites": [["Hf", "2g", 0, 0, 0.3329], ["Hf", "2h", "1/3", "2/3", 0.1608], ["Al", "1a", 0, 0, 0], ["Sn", "1d", "1/3", "2/3", 0.5], ["C", "2i", "2/3", "1/3", 0.2478]], "relaxed_in": "r²SCAN", "starting_structure": "a calculated one from the Open Quantum Materials Database"}, "ground_state": {"method": "r²SCAN", "program": "our DFT code", "energy_above_hull_meV_per_atom": 25, "magnetic_order": "none"}, "notes_on_the_results": {"notes": ["Part of Hf 5d lies far down, among the s bands, which pull its lower mark down to −8.2 eV, so that isn't given as a value.", "Part of Sn 5p lies far down, among the s bands, which pull its lower mark down to −7.7 eV, so that isn't given as a value.", "Within 1.5 eV of the Fermi level the density of states, per eV and atom and averaged over about 0.1 eV, is highest (0.66) at the lower end of that range. Within 1.5 eV of the Fermi level it is lowest (0.27) at −0.50 eV."]}, "run_times": {"this_property": ["Our DFT code, r²SCAN single point with density of states (8 atoms, 432 k-points, 2,645-point k-mesh for the density of states): 67 s on 4 vCPUs (AMD EPYC)."]}}